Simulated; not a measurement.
{"formula": "CuCd2Cl6", "space_group": "C2/m", "property": "magnetic ground state among collinear orders", "method": {"name": "r²SCAN+rVV10", "program": "dft", "known_error": "On insulators without a U in our tests, it told rightly whether a magnet has a net moment or is an antiferromagnet in 124 of 135, missed measured ordered moments by 0.4 μB on average, and gave an order to 9 of 22 that really have none. Its competing phases and elements may have used any of our builds. Put on one zero, their energies agreed within 0.13 meV per atom in nine of ten, but about one magnetic run in fifty ended in another state."}, "notes": ["The moments are spins alone, and a site's is that within a sphere whose radius is about 0.4 of its atom's shortest bond.", "A label such as Cl1 counts that element's sites, in the structure's order.", "Without a U, the gap in r²SCAN+rVV10 of a compound with moments on an open d shell can be several times too narrow."], "caution": "Some of these results are doubtful; see the notes after them.", "structure": {"cell": {"a": 13.127, "b": 3.788, "c": 8.69, "beta": 104.05}, "sites": [["Cu", "2a", 0, 0, 0], ["Cd", "4i", 0.3218, 0, 0.6853], ["Cl", "4i", 0.0291, 0, 0.2691], ["Cl", "4i", 0.3196, 0, 0.3801], ["Cl", "4i", 0.3672, 0, 0.9862]], "relaxed_in": "r²SCAN+rVV10", "starting_structure": "a calculated one from the Alexandria database"}, "values": {"magnetic_order": "ferromagnetic", "kind_of_order_is_decided_in_this_method": false, "net_moment_μB_per_formula_unit": 1.0, "magnetisation_T": 0.056, "site_moments_μB": {"Cu": 0.61, "Cl1": 0.08, "Cl3": 0.08}, "list_of_orders": [{"order": "spins opposed in none of the Cu–Cu pairs at 3.79 Å, none at 6.83 Å and all at 8.69 Å", "energy_meV_per_magnetic_atom": -0.2}, {"order": "parallel spins", "energy_meV_per_magnetic_atom": 0}, {"order": "spins opposed in none of the Cu–Cu pairs at 3.79 Å, all at 6.83 Å and all at 8.69 Å", "energy_meV_per_magnetic_atom": 0.2}, {"order": "spins opposed in none of the Cu–Cu pairs at 3.79 Å, all at 6.83 Å and none at 8.69 Å", "energy_meV_per_magnetic_atom": 0.4}, {"order": "spins opposed in all of the Cu–Cu pairs at 3.79 Å, half at 6.83 Å and all at 8.69 Å", "energy_meV_per_magnetic_atom": 7.5}]}, "ground_state": {"method": "r²SCAN+rVV10", "program": "dft", "energy_above_hull_meV_per_atom": 37}, "notes_on_the_results": {"notes": ["By their coarse meshes of k-points, the list's energies can be several meV off.", "The magnetic order is undecided, since the lowest states are too close to rank with confidence. One of them has opposed spins and no net moment, and the values are for another.", "No state is clearly lower than this one, of those found from 12 collinear starts. The list's distances and energies, per Cu, are from rougher runs with fewer k-points, on the structure relaxed from parallel spins. With the full k-points, and relaxed only where that promised a gain, the best other state lies 0.2 meV per Cu lower. That is so slight that parallel spins are shown by convention. In the rougher runs, an opposed order at +3.7 meV per Cu has a gap in r²SCAN+rVV10 that is 0.22 eV wider than parallel spins'. The list leaves out further states, from +3.7 up."]}}